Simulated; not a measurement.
{"formula": "Hf2ZrN", "space_group": "Cmmm", "property": "surface energy and work function", "of": {"face": "(0 1 0)", "termination": "Hf, with ZrN at 1.47 Å beneath it as cut"}, "method": {"name": "r²SCAN on a slab", "program": "dft", "known_error": "In our r²SCAN tests, work functions were 0.2 eV too low on average and up to 0.7 (37 faces of 16 crystals), and five elements' mean surface energies within 21% of measurement; compounds' are untested."}, "notes": ["The surface stress is rough: in our test on one face of a metal, it went from 0.8 to 1.9 N/m with the mesh and the thickness.", "The cut breaks 25.7 Hf–Zr (3.46 Å) and 12.9 Hf–Hf (2.91 Å) bonds per nm², for the two new faces together.", "The slab is bare and stoichiometric. A learned potential (PET-OMat) chose its cut and starting positions, from which r²SCAN relaxed it. A reconstruction may have been missed, and no other thickness was tried.", "The values leave out spin–orbit coupling."], "values": {"surface_energy_J_per_m2": 2.57, "work_function_eV": 3.52, "tensile_surface_stress_averaged_over_directions_N_per_m": 2.2, "outer_atoms_move_out_from_slab_middle_A": {"Hf": -0.03}}, "structure": {"cell": {"a": 4.859, "b": 9.08, "c": 3.2}, "sites": [["Hf", "4i", 0, 0.1615, 0], ["Zr", "2c", 0.5, 0, 0.5], ["N", "2d", 0, 0, 0.5]], "relaxed_in": "r²SCAN", "starting_structure": "a calculated one, made by putting other elements into a structure from the Materials Project or the Crystallography Open Database and relaxing it with the learned potential PET-OMat", "slab": {"atoms": 12, "thickness_A": 13.6, "surface_cell": {"a": 3.2, "b": 4.86, "gamma": 90.0}}}, "ground_state": {"method": "r²SCAN", "program": "dft", "energy_above_hull_meV_per_atom": 6, "magnetic_order": "none"}, "run_times": {"this_property": ["The learned potential PET-OMat, first guess at the structure, which DFT may not use (4 atoms): 11 s on 4 vCPUs (Intel Xeon).", "The learned potential PET-OMat, screening and relaxations of candidate slabs, 3 runs (at most 112 atoms): from 18 s (1 face) to 90 s (13 faces) on 16 vCPUs, summing to 2.2 min.", "r²SCAN relaxation in a fixed cell, 4 runs (cell with vacuum): from 15 s (12 atoms, 96 k-points, 5 steps) to 81 s (32 atoms, 48 k-points, 5 steps) on 16 vCPUs (AMD EPYC), summing to 3.0 min.", "r²SCAN single point, 4 runs (cell with vacuum): from 19 s (12 atoms, 204 k-points) to 1.7 min (32 atoms, 102 k-points) on 16 vCPUs (AMD EPYC), summing to 3.5 min.", "r²SCAN single point, 2 runs (4 atoms): 38 s (3,060 k-points) and 38 s (2,992 k-points) on 4 vCPUs (AMD EPYC).", "r²SCAN single point, 2 runs: 33 s (8 atoms, 1,632 k-points) and 53 s (4 atoms, 2,754 k-points) on 4 vCPUs.", "Together these used 2.5 vCPU-hours.", "These runs were for 4 cuts of its faces together."]}}